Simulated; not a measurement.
{"material": "amorphous C₅₃Si₄₇ at 2.406 g/cm³", "nominal_atomic_percent": {"C": 53.0, "Si": 47.0}, "how_its_cells_were_made": "Learned potentials (NEPs) cooled 6 melts of about 100 atoms (starting temperature 3300 to 3900 K) at 7.1 to 34 K/ps, at the stated density. Of several coolings of each, the amorphous one of lowest energy was annealed by the learned potential PET-MAD. The amorphous ones were 6 from the NEP fitted to PBEsol. VASP, in r²SCAN+rVV10 without spin, then relaxed each glass's atoms at 0 K. Springs hindered gas molecules from forming while it was hot. The density is an input. So fast a quench leaves far more dangling bonds than a real film has, and the composition may really crystallise or unmix.", "cell": "Number 5 of 6. One cell's values scatter about the glass's.", "atoms_in_the_cell": {"C": 53, "Si": 47}, "structure": {"method": "A learned potential's quench, last relaxed in r²SCAN+rVV10 by our DFT code.", "cubic_cell_side_angstrom": 11.053, "positions_angstrom": {"C": [[2.23, 3.18, 10.68], [9.36, 10.26, 10.56], [0.47, 5.45, 4.16], [8.48, 1.85, 8.18], [6.67, 10.92, 1.43], [8.16, 0.71, 5.19], [3.62, 0.7, 1.85], [1.64, 0.35, 4.12], [2.46, 3.04, 2.92], [9.1, 3.76, 5.63], [1.51, 9.9, 6.92], [10.54, 7.22, 1.43], [5.39, 3.19, 7.45], [1.47, 2.52, 7.18], [10.94, 3.73, 8.62], [1.47, 9.31, 1.94], [4.35, 6.2, 7.18], [2.23, 6.61, 0.19], [3.83, 3.55, 2.4], [5.09, 4.78, 4.83], [0.18, 4.99, 9.06], [4.46, 1.9, 4.8], [11.02, 4.08, 1.6], [8.16, 5.79, 3.96], [4.14, 5.66, 4.36], [9.8, 6.75, 6.57], [2.39, 6.38, 1.77], [0.25, 8.04, 9.1], [8.13, 8.74, 4.66], [5.86, 6.74, 10.04], [2.99, 8.44, 4.42], [0.61, 1.0, 1.21], [8.87, 1.9, 0.54], [8.07, 5.1, 0.78], [5.76, 2.53, 0.12], [0.03, 8.59, 4.66], [7.61, 8.01, 1.48], [0.19, 0.77, 9.3], [5.6, 5.72, 1.67], [8.86, 7.19, 9.6], [6.16, 3.45, 10.19], [0.3, 1.73, 6.58], [7.26, 5.24, 7.57], [9.97, 3.55, 2.71], [1.41, 9.31, 0.36], [1.82, 6.84, 6.64], [3.31, 8.33, 9.04], [9.49, 9.94, 7.37], [4.34, 8.67, 1.2], [2.28, 3.52, 6.46], [9.44, 10.3, 2.49], [9.95, 2.14, 3.38], [6.98, 2.95, 2.96]], "Si": [[7.05, 1.69, 1.23], [1.79, 8.38, 7.93], [8.42, 0.38, 6.93], [8.84, 6.84, 0.58], [3.14, 1.42, 3.68], [3.89, 5.39, 2.45], [8.44, 5.47, 6.08], [3.99, 2.49, 0.87], [1.98, 5.07, 10.0], [3.03, 8.4, 10.83], [6.22, 5.09, 11.05], [5.83, 7.49, 0.92], [1.66, 9.66, 5.08], [7.19, 4.86, 2.52], [9.54, 8.59, 5.89], [9.96, 0.98, 1.94], [5.26, 3.18, 3.75], [5.55, 4.9, 6.75], [4.93, 10.46, 1.51], [7.32, 6.49, 8.95], [1.26, 2.81, 1.27], [0.25, 11.04, 7.52], [0.63, 7.68, 10.97], [0.4, 1.75, 4.64], [1.8, 0.03, 2.24], [2.86, 8.18, 2.6], [9.8, 4.73, 4.11], [0.39, 6.84, 5.45], [10.33, 6.58, 8.47], [8.41, 10.39, 4.05], [6.93, 3.2, 8.4], [0.62, 5.81, 2.25], [1.54, 3.78, 4.49], [10.81, 8.83, 2.73], [9.32, 1.04, 9.89], [2.64, 5.36, 7.53], [9.63, 9.02, 9.14], [8.35, 2.36, 4.36], [1.18, 2.38, 9.16], [4.49, 7.09, 8.76], [3.4, 7.02, 5.51], [0.35, 10.8, 10.85], [7.97, 7.55, 3.39], [8.18, 9.84, 1.12], [9.3, 3.7, 0.97], [9.88, 2.89, 7.2], [4.12, 2.64, 6.35]]}}, "density": {"method": "It's an input.", "g_per_cm3": 2.41}, "pressure": {"method": "The static pressure at that density, in r²SCAN+rVV10 by our DFT code.", "known_error": "It was within 1.5 GPa of VASP's in 19 films. It depends on the quench, and isn't a prediction of a deposited film's stress.", "caution": "Some of these results are doubtful; see the notes after them.", "gpa": -11.9, "notes_on_the_results": {"caution": ["At this density the quenched network is strongly stretched, so the values below aren't those of a film that is free of stress."]}}, "thermal_conductivity": {"method": "Calculated by the harmonic theory of Allen and Feldman, in r²SCAN+rVV10 without spin, by our plane-wave PAW DFT code. That relaxed the cell's atoms again at its volume, to 0.003 eV/Å, and found its force constants by perturbation theory, at 500 eV and the k-point (¼, ¼, ¼). They were interpolated to 4×4×4 wavevectors, with the long-ranged forces of the Born charges. A mode's diffusivity sums its couplings to the others by the heat flux, and we gave that sum's delta function a Gaussian's standard deviation of 1.7 meV, which is four spacings of the lower half of the modes. The modes have Bose–Einstein statistics, and the structure is frozen at every temperature. Anharmonicity, the long free paths of sound waves, any electrons' heat and a film's interfaces are left out.", "known_error": "It failed its check, and can read far too low. For 17 films of silicon nitride, silicon and carbon at room temperature, it gave a median 0.7 of the measured value, and 0.4 to 1.0 for eight in ten. It told them apart no better than one constant does. Hydrogenated silicon came out at a third of the measured value, and a bulk diamond-like carbon at under a tenth. Three carbon films read 0.8 to 1.5 at room temperature, and 0.4 to 0.9 at 100 K.", "cautions": ["Some of these results are doubtful; see the notes after them."], "at_300_k_w_per_m_k": 1.15, "along_x_y_and_z_at_300_k_w_per_m_k": [0.994, 1.27, 1.18], "by_temperature_w_per_m_k": {"100 K": 0.477, "150 K": 0.746, "200 K": 0.933, "250 K": 1.06, "300 K": 1.15, "400 K": 1.26, "500 K": 1.32, "600 K": 1.35}, "notes_on_the_results": {"cautions": ["In this cell, halving or doubling the Gaussian changes the value at 300 K by 12%.", "In this cell, halving or doubling the Gaussian changes the value at 100 K by 24%."]}}, "dielectric_response": {"method": "Perturbation theory in r²SCAN+rVV10 by our DFT code, on a shifted 2×2×2 mesh, with the ions' part from the harmonic modes at Γ. One soft mode can dominate that part in a cell.", "known_error": "These weren't checked against measurements, and defect levels in a quenched cell's gap can inflate them. In 16 cells the electronic constant was a median 7% above that of a method in VASP, and the static one 11%.", "electronic_dielectric_constant": 8.6, "static_dielectric_constant": 12.6, "mean_born_charges_e": {"C": -2.3, "Si": 2.6}}, "notes_on_the_results": {"remarks": ["The cells that count have small voids, as 2% of their volume lies over 2.5 Å from any atom."]}, "run_times": ["r²SCAN+rVV10 relaxation, perturbation theory with a field and Allen–Feldman sums in our DFT code (100 atoms): 639 s on 16 vCPUs (AMD EPYC)."]}